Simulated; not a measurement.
{"formula": "YBiSiO5", "space_group": "Pbca", "property": "electric field gradients and quadrupole couplings", "method": {"name": "r²SCAN", "program": "dft", "known_error": "In our tests on 74 crystals, 83 quadrupole couplings of various elements lay typically 10% from the measured ones, and within 25% four times in five, though small ones can be far off."}, "notes": ["The gradients are for atoms at rest. Vzz is the tensor's principal value of largest size. A coupling is the size of eQVzz/h, for the isotope's tabulated quadrupole moment Q (Stone, IAEA, INDC(NDS)-0833, 2021, and for Bi arXiv:2503.19488). A site's number counts its element's sites in the structure's order. The gradients are calculated with harder PAW data than usual, which can change the gradients at elements other than Bi by about a tenth.", "Spin–orbit coupling is left out, which can move the gradients at and beside Bi. In our tests it moved some heavy elements' by next to nothing, and Bi's in Bi₂Se₃ by over half.", "The remaining notes are on the crystal's structure and ground state.", "With spin–orbit coupling a gap in r²SCAN is usually too narrow, so it needn't be nearer the real one than the gap without."], "caution": "Some of these results are doubtful; see the notes after them.", "values": {"sites": {"Y": {"Vzz_1e21_V_per_m2": -4.07, "asymmetry": 0.31}, "Bi": {"Vzz_1e21_V_per_m2": -52.8, "asymmetry": 0.21, "Vzz_axis": "towards a neighbouring O", "isotope": "209Bi", "quadrupole_coupling_size_MHz": 538, "highest_NQR_line_MHz": 89.4}, "Si": {"Vzz_1e21_V_per_m2": -1.32, "asymmetry": 0.92}, "O1": {"Vzz_1e21_V_per_m2": -5.16, "asymmetry": 0.66, "isotope": "17O", "quadrupole_coupling_size_MHz": 3.2, "highest_NQR_line_MHz": 0.894}, "O2": {"Vzz_1e21_V_per_m2": 5.01, "asymmetry": 0.49, "isotope": "17O", "quadrupole_coupling_size_MHz": 3.1, "highest_NQR_line_MHz": 0.892}, "O3": {"Vzz_1e21_V_per_m2": 4.75, "asymmetry": 0.99, "isotope": "17O", "quadrupole_coupling_size_MHz": 2.94, "highest_NQR_line_MHz": 0.779}, "O4": {"Vzz_1e21_V_per_m2": 5.26, "asymmetry": 0.45, "isotope": "17O", "quadrupole_coupling_size_MHz": 3.26, "highest_NQR_line_MHz": 0.942}, "O5": {"Vzz_1e21_V_per_m2": -5.51, "asymmetry": 0.69, "isotope": "17O", "quadrupole_coupling_size_MHz": 3.41, "highest_NQR_line_MHz": 0.95}}}, "structure": {"cell": {"a": 5.253, "b": 14.892, "c": 10.925}, "sites": [["Y", "8c", 0.0097, 0.0505, 0.1411], ["Bi", "8c", 0.0426, 0.7399, 0.1455], ["Si", "8c", 0.009, 0.0986, 0.5942], ["O", "8c", 0.0538, 0.1949, 0.6667], ["O", "8c", 0.1226, 0.5246, 0.817], ["O", "8c", 0.1806, 0.6229, 0.0208], ["O", "8c", 0.2092, 0.5685, 0.5436], ["O", "8c", 0.247, 0.1513, 0.2631]], "relaxed_in": "r²SCAN", "starting_structure": "a guess, made by putting other elements into another crystal's structure, and relaxing or resizing it with learned potentials"}, "ground_state": {"method": "r²SCAN", "program": "dft", "energy_above_hull_meV_per_atom": 0, "magnetic_order": "none"}, "notes_on_the_results": {"notes": ["By Löwdin's projections, Bi's p orbital along the axis of Vzz holds 0.65 electrons, and the two across it 0.50 each on average. These counts move charge from anions to cations, so they compare only between sites with like neighbours, and to about 0.03 electron. In our tests an imbalance of under 0.2 electron followed the gradient poorly.", "Where the asymmetry is near 1, Vzz's sign and axis say little.", "The remaining notes are on the crystal's structure and ground state.", "The ground state's band edges weren't searched for again with spin–orbit coupling, so its gap with that may be too wide.", "Without spin–orbit coupling, a wide gap in r²SCAN of an oxide of Bi is typically within about 10% of the measured edge of absorption."]}, "run_times": {"this_property": ["r²SCAN single point with electric field gradients (64 atoms, 48 k-points, 800 eV cutoff): 67 s on 16 vCPUs (AMD EPYC).", "r²SCAN single point (64 atoms, 48 k-points): 40 s on 16 vCPUs (AMD EPYC).", "Together these used 29 vCPU-minutes."]}}